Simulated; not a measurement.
{"formula": "CaCoSnO4", "space_group": "Imma", "property": "Mössbauer parameters", "of": {"nucleus": "119Sn"}, "method": {"name": "r²SCAN", "program": "dft", "known_error": "In our tests its isomer shifts missed 27 measured ones by 0.12 mm/s on average, and its splittings were typically a quarter off, and too large for tin(II)."}, "notes": ["The parameters are for atoms at rest. Velocities are for the γ ray of 23.87 keV. They are calculated without the U, on the structure and in the magnetic order that r²SCAN+U gave. The splitting has the sign of eQVzz, for the excited level's tabulated quadrupole moment Q of −132 mb (Stone, IAEA, INDC(NDS)-0833, 2021).", "The hyperfine field rests on the calculated magnetic order, leaves out its orbital and dipolar parts, and isn't given as a value. At Sb in Pd₂MnSb it was 15% too large (Phys. Rev. C 13, OSTI 7362589).", "The isomer shift is against CaSnO₃ or SnO₂, from the density at the nucleus by a straight line that is fitted to the measured shifts of 27 sites. How well it ranks similar crystals hasn't been tested.", "Spin–orbit coupling is left out, which can move the gradients at and beside Sn. In our tests it moved some heavy elements' by next to nothing, and Bi's in Bi₂Se₃ by over half.", "The gradients are those of the magnetic state, whose order, uneven filling of the orbitals or slight distortion can give a site a gradient or an asymmetry that the structure's symmetry forbids.", "The remaining notes are on the crystal's structure and ground state.", "In our tests on oxides, the gap in r²SCAN with a U missed measured ones by 0.5 eV on average, and was about as often too wide as too narrow.", "r²SCAN+U can choose the wrong magnetic order, or give one to a crystal that really has none."], "caution": "The crystal's structure or ground state is in some doubt; see the notes after the results.", "values": {"sites": {"Sn": {"isomer_shift_mm_per_s": 0.29, "quadrupole_splitting_mm_per_s": 0.9, "Vzz_1e21_V_per_m2": -9.84, "asymmetry": 0.79, "Vzz_axis": "at 20° to its shortest bond (to O)", "contact_hyperfine_field_T": null}}}, "structure": {"cell": {"a": 6.32, "b": 6.333, "c": 9.224}, "sites": [["Ca", "4e", 0, 0.25, 0.6359], ["Co", "4c", 0.25, 0.25, 0.25], ["Sn", "4a", 0, 0, 0], ["O", "8h", 0, 0.0285, 0.2211], ["O", "8i", 0.2182, 0.25, 0.0076]], "relaxed_in": "r²SCAN+U (U = 2.3 eV on Co)", "starting_structure": "a calculated one from the Alexandria database"}, "ground_state": {"method": "r²SCAN+U", "program": "dft", "energy_above_hull_meV_per_atom": 57, "magnetic_order": "antiferromagnetic"}, "notes_on_the_results": {"notes": ["At Sn the calculation gives a contact hyperfine field of zero.", "By Löwdin's projections, Sn's valence shell holds 0.85 s and 1.51 p electrons, of which the p orbital along the axis of Vzz holds 0.52 electrons, and the two across it 0.49 each on average. These counts move charge from anions to cations, so they compare only between sites with like neighbours, and to about 0.03 electron. In our tests an imbalance of under 0.2 electron followed the gradient poorly. In a few test crystals an s electron was worth about +3.6 mm/s of shift, and a p electron −0.4.", "The remaining notes are on the crystal's structure and ground state.", "The electrons with a U may settle in several states, and this is the lowest that a search found in this cell."]}, "run_times": {"this_property": ["r²SCAN single point (28 atoms, 24 k-points, spin-polarised): 77 s on 4 vCPUs (AMD EPYC).", "r²SCAN single point, 2 runs (28 atoms, 100 k-points, spin-polarised): 46 s each on 16 vCPUs (AMD EPYC).", "r²SCAN single point with electric field gradients (28 atoms, 100 k-points, spin-polarised): 43 s on 16 vCPUs (AMD EPYC).", "Together these used 41 vCPU-minutes."]}}